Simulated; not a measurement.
{"formula": "W2CoIr9", "space_group": "P4/mmm", "property": "Mössbauer parameters", "of": {"nucleus": "193Ir"}, "method": {"name": "r²SCAN", "program": "dft", "known_error": "These runs use the DFT code's usual PAW data, as the ground state did."}, "notes": ["The hyperfine field rests on the calculated magnetic order, leaves out its orbital and dipolar parts, which can be as large, and isn't given as a value. It has hardly been tested at this nucleus, and may be several times off.", "Spin–orbit coupling is left out, which can move the gradients at and beside W and Ir. In our tests it moved some heavy elements' by next to nothing, and Bi's in Bi₂Se₃ by over half.", "The gradients are those of the magnetic state, whose order, uneven filling of the orbitals or slight distortion can give a site a gradient or an asymmetry that the structure's symmetry forbids.", "Where the asymmetry is near 1, the signs and Vzz's axis say little.", "A range runs over a site's atoms, which the magnetic state makes differ.", "The remaining notes are on the crystal's structure and ground state.", "r²SCAN puts the magnetic metals Cr, Fe and Co too low in energy beside many of their compounds, so one that has been made can seem unstable, most of all where that element is among its competing phases.", "r²SCAN can give a metal moments that are too large, or that the real one lacks, and can choose the wrong order."], "caution": "Some of these results are doubtful; see the notes after them.", "values": {"sites": {"Ir1": {"isomer_shift_mm_per_s": 0.1, "quadrupole_splitting_mm_per_s": -1.53, "Vzz_1e21_V_per_m2": -9.94, "asymmetry": 0.06, "Vzz_axis": "along c", "contact_hyperfine_field_T": null}, "Ir2": {"isomer_shift_mm_per_s": 0.37, "quadrupole_splitting_mm_per_s": {"from": -0.29, "to": 0.33}, "Vzz_1e21_V_per_m2": {"from": -1.68, "to": 1.89}, "asymmetry": {"from": 0.87, "to": 0.91}, "Vzz_axis": "at right angles to c", "contact_hyperfine_field_T": null}, "Ir3": {"isomer_shift_mm_per_s": 0.53, "quadrupole_splitting_mm_per_s": -0.14, "contact_hyperfine_field_T": null}, "Ir4": {"isomer_shift_mm_per_s": 0.46, "quadrupole_splitting_mm_per_s": {"from": -0.63, "to": 0.63}, "Vzz_1e21_V_per_m2": {"from": -3.59, "to": 3.78}, "asymmetry": {"from": 0.73, "to": 0.96}, "Vzz_axis": "at right angles to c", "contact_hyperfine_field_T": null}}, "mean_isomer_shift_mm_per_s": 0.42}, "structure": {"cell": {"a": 3.853, "c": 11.514}, "sites": [["W", "2g", 0, 0, 0.3258], ["Co", "1a", 0, 0, 0], ["Ir", "1c", 0.5, 0.5, 0], ["Ir", "2e", 0, 0.5, 0.5], ["Ir", "2h", 0.5, 0.5, 0.3338], ["Ir", "4i", 0, 0.5, 0.1679]], "relaxed_in": "r²SCAN", "starting_structure": "a calculated one from the Alexandria database"}, "ground_state": {"method": "r²SCAN", "program": "dft", "energy_above_hull_meV_per_atom": 12, "magnetic_order": "antiferromagnetic"}, "notes_on_the_results": {"notes": ["The parameters are for atoms at rest. Velocities are for the γ ray of 73 keV. The splitting has the sign of eQVzz, for the ground level's tabulated quadrupole moment Q of +751 mb (Stone, IAEA, INDC(NDS)-0833, 2021). A site's number counts its element's sites in the structure's order.", "At Ir1 the calculation gives a contact hyperfine field of zero.", "At Ir2, a coarser mesh of k-points changes the quadrupole splitting by 0.06 mm/s.", "At Ir2 the calculation gives a contact hyperfine field of size 0.0 to 0.7 T.", "At Ir3, a coarser mesh of k-points changes the quadrupole splitting by 0.04 mm/s.", "So its gradient, in 10²¹ V/m², isn't given as a value: Vzz = −0.86 along c and η = 0.47.", "At Ir3 the calculation gives a contact hyperfine field of zero.", "At Ir4, a coarser mesh of k-points changes the quadrupole splitting by 0.03 mm/s.", "At Ir4 the calculation gives a contact hyperfine field of size 0.0 to 4.2 T.", "By Löwdin's projections in the DFT code, Ir1's d orbitals hold 7.95 electrons, and dxy + dx²−y² − (dxz + dyz)/2 − dz² is +0.03, with z along the axis of Vzz; Ir2's d orbitals hold 7.89 electrons, and dxy + dx²−y² − (dxz + dyz)/2 − dz² is −0.02, with z along the axis of Vzz; Ir4's d orbitals hold 7.89 electrons, and dxy + dx²−y² − (dxz + dyz)/2 − dz² is +0.01, with z along the axis of Vzz. These counts move charge from anions to cations, so they compare only between sites with like neighbours, and to about 0.03 electron. A positive imbalance makes Vzz more positive, but uneven p orbitals, which aren't counted, often outweigh it.", "The isomer shift is against Ir metal, from the density at the nucleus by a straight line that is fitted to the measured shifts of 7 sites. So few sites make the known error itself unsure, and five of them are complex ions, which we calculated in salts of our own choice."]}, "run_times": {"this_property": ["r²SCAN single point with electric field gradients (24 atoms, 528 k-points, spin-polarised): 3.6 min on 16 vCPUs (Intel Xeon).", "r²SCAN single point with electric field gradients on a coarser k-mesh as a check (24 atoms, 270 k-points, spin-polarised): 2.1 min on 16 vCPUs (Intel Xeon).", "r²SCAN single point (24 atoms, 270 k-points, spin-polarised): 11 min on 32 vCPUs (Intel Xeon).", "Together these used 7.3 vCPU-hours."]}}